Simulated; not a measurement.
{"formula": "Bi4Ge3O12", "space_group": "I-43d", "property": "the gap in a hybrid whose share of exact exchange follows the crystal's screening", "method": {"name": "a dielectric-dependent hybrid, starting from the crystal as relaxed in r²SCAN", "program": "dft", "run_in": "DD-r²SCANH with spin–orbit coupling", "in_general": "DD-r²SCANH is r²SCAN with a share 1/ε∞ of exact exchange at every range. Elements beyond Ni bring spin–orbit coupling, except beside some lanthanides. Zero-point motion, narrowing wide gaps by up to 1 eV, is omitted. Allowing for both, over 39 solids (Riemelmoser et al., 2026, Nat. Commun. 17, 8323) its mean error was 0.1 eV for gaps under 4.5 eV and 0.4 above. HSE06 rivals it only below 2 eV. The DFT code gives the permittivity and the levels, and our own scripts find the band edges among them.", "caveats": ["This hybrid has no fitted number, but its authors chose r²SCAN as its base by agreement with measured band gaps, and this crystal may have been among those compared."]}, "notes": ["The DFT code calculated the crystal as relaxed in r²SCAN, with no atom moved, in the dielectric-dependent hybrid DD-r²SCANH, which here is r²SCAN with 23.8% exact exchange at every range.", "That share is the inverse of the electronic permittivity, which by perturbation theory in r²SCAN is 4.20."], "values": {"band_gap_by_DD-r²SCANH_in_eV": 5.43, "excess_of_the_least_direct_gap_over_the_band_gap_by_DD-r²SCANH_in_eV": 0.05, "electronic_permittivity_by_r²SCAN": 4.2}, "structure": {"cell": {"a": 10.543}, "sites": [["Bi", "16c", 0.0865, 0.0865, 0.0865], ["Ge", "12a", 0.375, 0, 0.25], ["O", "48e", 0.0383, 0.1238, 0.6804]], "relaxed_in": "r²SCAN", "starting_structure": "a measured one from the Crystallography Open Database"}, "notes_on_the_results": {"notes": ["Band gap in DD-r²SCANH, with spin–orbit coupling: 5.43 eV, indirect, from H to a point near k = (0.79, 0.2, 0.2). At their nearest, the two edges' k-points lie 0.21 Å⁻¹ apart. The least direct gap is 5.49 eV, at a point near k = (0.73, 0.07, 0). Without the coupling the band gap is 5.93 eV. Here k is in the reciprocal axes of the conventional cell."]}, "run_times": {"this_calculation": ["r²SCAN DFPT permittivity and Born charges with their ground state (38 atoms, 3×3×3 k-mesh): 87 s on 16 vCPUs (AMD EPYC).", "r²SCAN-based global hybrid single point with band energies (38 atoms, 2×2×2 k-mesh, bands at 3 k-points): 84 s on 16 vCPUs (AMD EPYC).", "r²SCAN+SOC single point with band energies (38 atoms, 3×3×3 k-mesh, with a search for the band edges over many further k-points): 20 min on 16 vCPUs (AMD EPYC).", "r²SCAN-based global hybrid+SOC single point with band energies (38 atoms, 2×2×2 k-mesh, bands at 4 k-points): 28 min on 8 vCPUs (AMD EPYC).", "Together these used 9.7 vCPU-hours."]}}